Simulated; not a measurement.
{"material": "amorphous Si oxynitride with 23% N", "nominal_atomic_percent": {"N": 14.77, "O": 49.44, "Si": 35.79}, "how_its_cells_were_made": "The learned potential PET-MAD-S 1.6 cooled 6 melts of about 97 atoms (starting temperature 3800 to 4300 K) at 83 to 95 K/ps, with its pressure corrected to DFT's, to 45% of their starting temperature, and then to 300 K in a few ps. VASP, in r²SCAN+rVV10 without spin, then relaxed each glass's atoms and volume at 0 K. Springs kept the hot anions from pairing. So fast a quench leaves more disorder than a real glass has, and the composition may really crystallise or unmix.", "cell": "Number 3 of 6. One cell's values scatter about the glass's.", "atoms_in_the_cell": {"N": 14, "O": 49, "Si": 35}, "structure": {"method": "A learned potential's quench, last relaxed in r²SCAN+rVV10 by our DFT code.", "cubic_cell_side_angstrom": 10.833, "positions_angstrom": {"N": [[1.56, 5.06, 9.73], [3.07, 6.28, 7.67], [0.29, 5.36, 7.41], [7.69, 2.0, 2.0], [1.19, 7.84, 6.28], [4.93, 1.67, 6.74], [5.26, 8.87, 8.48], [6.29, 8.49, 0.21], [1.69, 9.83, 4.45], [4.84, 2.48, 2.17], [8.14, 10.5, 0.58], [3.45, 6.27, 4.8], [7.22, 6.72, 8.85], [9.42, 7.69, 10.58]], "O": [[7.63, 5.24, 6.38], [1.06, 1.74, 4.72], [9.71, 0.23, 2.8], [10.67, 3.03, 9.18], [7.3, 2.68, 5.92], [5.76, 7.01, 6.59], [5.5, 0.12, 10.23], [1.03, 7.56, 9.01], [1.08, 4.52, 5.01], [9.57, 7.49, 7.89], [5.49, 4.85, 7.83], [9.59, 3.79, 5.64], [7.82, 4.19, 3.73], [10.09, 1.56, 0.53], [2.13, 1.17, 2.44], [0.02, 3.37, 2.96], [6.15, 1.27, 4.19], [10.04, 6.41, 5.32], [9.96, 8.4, 3.3], [0.92, 10.24, 7.24], [6.46, 4.4, 1.41], [6.3, 9.25, 5.76], [5.23, 3.66, 4.73], [10.48, 9.79, 10.12], [4.56, 5.27, 2.96], [1.57, 2.79, 0.32], [5.5, 7.89, 3.64], [3.57, 1.09, 4.3], [9.11, 4.19, 1.31], [5.85, 10.76, 1.96], [1.13, 0.84, 9.49], [2.77, 3.49, 3.62], [3.62, 4.43, 0.74], [7.85, 7.24, 4.35], [3.32, 6.93, 10.37], [3.51, 3.46, 8.5], [1.02, 5.1, 1.41], [3.75, 8.56, 6.22], [3.44, 7.57, 2.12], [7.76, 9.7, 3.77], [1.34, 8.15, 0.68], [3.27, 10.63, 8.56], [3.36, 4.03, 6.21], [3.52, 9.42, 10.82], [7.91, 9.28, 9.03], [2.14, 1.69, 7.21], [10.0, 9.84, 5.36], [9.89, 5.94, 2.89], [9.55, 5.31, 9.47]], "Si": [[6.82, 8.53, 4.39], [8.95, 0.88, 1.48], [0.21, 7.1, 7.43], [9.39, 9.84, 3.83], [2.34, 6.46, 9.2], [2.02, 4.33, 0.36], [6.59, 8.28, 9.42], [0.76, 9.51, 5.76], [7.79, 3.72, 2.14], [5.26, 8.55, 6.81], [6.41, 10.12, 0.56], [1.83, 0.39, 8.12], [3.45, 1.98, 2.96], [10.62, 4.99, 5.85], [8.0, 3.99, 5.37], [0.18, 8.28, 10.41], [4.25, 6.92, 3.37], [9.41, 7.03, 3.95], [3.59, 2.4, 7.2], [5.81, 2.22, 5.48], [0.08, 4.6, 8.94], [2.83, 7.24, 6.17], [4.4, 9.98, 9.52], [3.91, 4.78, 7.64], [8.88, 6.76, 9.24], [8.87, 9.4, 10.33], [3.87, 4.55, 4.62], [2.98, 8.08, 0.66], [10.44, 4.69, 2.09], [1.11, 3.2, 4.1], [6.19, 1.37, 2.6], [0.41, 1.99, 10.32], [6.62, 5.94, 7.43], [4.9, 4.14, 1.72], [2.0, 0.52, 4.05]]}}, "density": {"method": "The volume that VASP's r²SCAN+rVV10 gave after the learned potential's quench.", "known_error": "It was 4% from the measured density (root mean square) in 45 oxide glasses and dense films.", "g_per_cm3": 2.56}, "thermal_conductivity": {"method": "Calculated by the harmonic theory of Allen and Feldman, in r²SCAN+rVV10 without spin, by our plane-wave PAW DFT code. That relaxed the cell's atoms again at its volume, to 0.003 eV/Å, and found its force constants by perturbation theory, at 500 eV and Γ. They were interpolated to 4×4×4 wavevectors, with the long-ranged forces of the Born charges. A mode's diffusivity sums its couplings to the others by the heat flux, and we gave that sum's delta function a Gaussian's standard deviation of 1.7 meV, which is four spacings of the lower half of the modes. The modes have Bose–Einstein statistics, and the structure is frozen at every temperature. Anharmonicity, the long free paths of sound waves, any electrons' heat and a film's interfaces are left out.", "known_error": "It usually reads low, and it failed its check on films. For about 55 bulk oxide glasses at room temperature, it gave a median 0.8 of the measured value, and 0.65 to 1.1 for eight in ten. About a quarter of those were measured as diffusivities, which we multiplied by our own heat capacities. For 19 oxide and nitride films the median was 0.8 too, but that range was 0.5 to 1.6, and it predicted the changes between one laboratory's films no better than assuming none. In–Zn and In–Ga–Zn oxides read 0.45 to 0.75, and no oxide of Hf or Zr could be checked. Other temperatures are nearly unchecked, and the cold values can be much lower still, as Si₃N₄'s was at 100 K.", "at_300_k_w_per_m_k": 0.934, "along_x_y_and_z_at_300_k_w_per_m_k": [1.1, 0.863, 0.845], "by_temperature_w_per_m_k": {"100 K": 0.403, "150 K": 0.598, "200 K": 0.742, "250 K": 0.851, "300 K": 0.934, "400 K": 1.05, "500 K": 1.12, "600 K": 1.17}}, "dielectric_response": {"method": "Perturbation theory in r²SCAN+rVV10 by our DFT code, on a shifted 2×2×2 mesh, with the ions' part from the harmonic modes at Γ. One soft mode can dominate that part in a cell.", "known_error": "These weren't themselves checked against measurements. In 356 oxide cells both constants were a median 2% above those of a method in VASP, whose static constant erred by about 25% against measured oxides. That one was 1.6 to 1.8 times too high for five of nine films with much La or Zr, and only 0.4 to 0.6 of the four highest measured constants, those of Nb₂O₅, SrTa₂O₆, LaLuO₃ and a bismuth borate.", "electronic_dielectric_constant": 2.61, "static_dielectric_constant": 5.16, "mean_born_charges_e": {"N": -1.99, "O": -1.7, "Si": 3.18}}, "run_times": ["r²SCAN+rVV10 relaxation, perturbation theory with a field and Allen–Feldman sums in our DFT code (98 atoms): 365 s on 16 vCPUs (AMD EPYC)."]}